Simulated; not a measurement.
{"formula": "LaMg11Ag", "space_group": "C2/m", "property": "relaxed structure and formation energy", "method": {"name": "r²SCAN", "program": "dft", "known_error": "On alloys and other crystals with few anions or none in our tests, it missed measured formation enthalpies by 0.05 eV per atom and volumes by 1.5% on average. Its competing phases and elements may have used any of our builds. Put on one zero, their energies agreed within 0.13 meV per atom in nine of ten, but about one magnetic run in fifty ended in another state."}, "notes": ["A learned potential took the relaxation's first steps, and DFT finished it. No distortion of lower symmetry was looked for, except any that an order of spins or orbitals brings, so the crystal may be unstable against one.", "The hull is built from a list of measured and predicted phases of these elements, in the same method. Most of those were relaxed by a learned potential and then loosely by DFT, which in a few left the potential's cell as it was.", "In our tests the cohesive energies of 22 transition metals missed by 0.4 eV per atom on average, and a compound carries its elements' errors in proportion.", "The states at the Fermi level are averaged over about 0.1 eV.", "A label such as Mg1 counts that element's sites, in the structure's order.", "The formation energy is relative to double hcp La, hcp Mg and fcc Ag.", "Our list of phases has no other structure of this formula, so none was compared."], "structure": {"cell": {"a": 5.746, "b": 14.529, "c": 7.755, "beta": 110.81}, "sites": [["La", "2a", 0, 0, 0], ["Mg", "2c", 0, 0, 0.5], ["Mg", "4e", 0.25, 0.25, 0], ["Mg", "8j", 0.1011, 0.3949, 0.2196], ["Mg", "8j", 0.1814, 0.1732, 0.3571], ["Ag", "2d", 0, 0.5, 0.5]], "relaxed_in": "r²SCAN", "before_relaxation": {"source": "a calculated one from the Alexandria database", "space_group": "C2/m", "cell": {"a": 5.766, "b": 14.569, "c": 7.771, "beta": 110.58}, "sites": [["La", "2a", 0, 0, 0], ["Mg", "2c", 0, 0, 0.5], ["Mg", "4e", 0.25, 0.25, 0], ["Mg", "8j", 0.1005, 0.3949, 0.2184], ["Mg", "8j", 0.1809, 0.174, 0.3567], ["Ag", "2d", 0, 0.5, 0.5]]}}, "values": {"formation_energy_eV_per_atom": -0.108, "energy_above_hull_meV_per_atom": 0, "cohesive_energy_eV_per_atom": 2.08, "band_gap_eV": 0.0, "states_at_fermi_level_per_eV_per_atom": 0.38, "unenhanced_sommerfeld_coefficient_mJ_per_K2_per_mol_of_atoms": 0.9, "density_g_per_cm3": 2.82, "volume_Å3_per_atom": 23.28, "magnetic_order": "none", "dimensions_of_bonding": 3, "is_polar": false, "nearest_neighbours_Å": {"Mg–Ag": 2.87, "Mg–Mg": 2.87, "La–Mg": 3.6}, "neighbours": {"La": "18 Mg at 3.60 to 3.91 Å and 2 Ag at 3.92 Å", "Mg1": "2 Ag at 2.87 Å, 8 Mg (4 at 2.96 and 4 at 3.08 Å) and 2 La at 3.88 Å [icosahedron]", "Mg2": "10 Mg at 2.87 to 3.19 Å and 2 La at 3.91 Å [icosahedron]", "Mg3": "1 Ag at 2.88 Å, 9 Mg at 2.96 to 3.37 Å and 2 La at 3.60 and 3.64 Å [distorted icosahedron]", "Mg4": "12 Mg at 3.05 to 3.64 Å, 1 Ag at 3.08 Å and 1 La at 3.61 Å", "Ag": "10 Mg (2 at 2.87, 4 at 2.88 and 4 at 3.08 Å) and 2 La at 3.92 Å [icosahedron]"}, "lowest_mixture_of_other_formulas": [{"formula": "La2Mg17", "space_group": "P6_3/mmc", "share_of_atoms": 0.647, "formation_energy_eV_per_atom": -0.093, "structure_is_from": "the Materials Project"}, {"formula": "Mg26Ag7", "space_group": "Fm-3", "share_of_atoms": 0.238, "formation_energy_eV_per_atom": -0.117, "structure_is_from": "the Materials Project"}, {"formula": "LaMg9Ag3", "space_group": "C2/m", "share_of_atoms": 0.114, "formation_energy_eV_per_atom": -0.167, "structure_is_from": "Alexandria"}], "energy_above_that_mixture_meV_per_atom": -1}, "notes_on_the_results": {"notes": ["The relaxed crystal is itself among the listed phases, one from Alexandria.", "No moments survive from a start with parallel spins."]}, "run_times": {"relaxation_and_ground_state": ["The learned potential PET-MAD, first guess at the structure, which DFT may not use (13 atoms): 13 s on 4 vCPUs (AMD EPYC).", "r²SCAN single point, 2 runs (13 atoms): 12 s (120 k-points, light settings) and 15 s (36 k-points, spin-polarised) on 4 vCPUs (AMD EPYC).", "r²SCAN single point, 2 runs (13 atoms): 11 s (120 k-points, spin-polarised, light settings) and 19 s (375 k-points) on 16 vCPUs (AMD EPYC).", "r²SCAN relaxation, 2 runs (13 atoms): 14 s (160 k-points, 5 steps) and 22 s (375 k-points, 4 steps) on 16 vCPUs (AMD EPYC).", "r²SCAN single point with band energies (13 atoms, 192 k-points, bands at 243 k-points): 17 s on 16 vCPUs (AMD EPYC).", "Together these used 25 vCPU-minutes."]}}